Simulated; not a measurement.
{"formula": "YPaN2Te", "space_group": "I4mm", "property": "band gap", "method": {"name": "HSE06, without phonons or spin–orbit coupling, but for the values that name the coupling", "program": "dft", "known_error": "In our three tests on gaps that end in an empty f level, HSE06 without spin–orbit coupling lay 0 to 1.1 eV above the measured optical gap."}, "notes": ["HSE06's band edges were sought on its k-mesh, at points where the ground state's bands lie at or near their edges, and where its own levels pointed to a narrower gap. So a place that symmetry doesn't fix is usually taken from those bands, and is only rough.", "The change that spin–orbit coupling makes to the gap is from HSE06 made self-consistent with it.", "Coordinates of k are in the reciprocal axes of the conventional cell.", "The remaining notes are on the crystal's structure and ground state.", "Few compounds of Pa have been made, so a missing competing phase is likelier than usual."], "values": {"band_gap_eV": 1.91, "gap_type": "indirect", "valence_top_at": "near k = (0.27, 0, 0)", "conduction_bottom_at": "zone-boundary point k = (0.5, 0.5, 0.5)", "least_direct_gap_eV": 2.19, "least_direct_gap_at": "Γ", "band_gap_with_spin_orbit_eV": 1.57, "least_direct_gap_with_spin_orbit_eV": 1.88}, "structure": {"cell": {"a": 3.975, "c": 12.541}, "sites": [["Y", "2a", 0, 0, 0], ["Pa", "2a", 0, 0, 0.3318], ["N", "4b", 0, 0.5, 0.4058], ["Te", "2a", 0, 0, 0.6624]], "relaxed_in": "r²SCAN", "starting_structure": "a calculated one from the Alexandria database"}, "ground_state": {"method": "r²SCAN", "program": "dft", "energy_above_hull_meV_per_atom": 0, "band_gap_eV": 1.53, "band_gap_with_spin_orbit_eV": 1.21, "magnetic_order": "none"}, "run_times": {"this_property": ["HSE06 single point with band energies, 2 runs (5 atoms): 35 s (75 k-points, bands at 3 k-points) and 44 s (147 k-points, bands at 7 k-points) on 16 vCPUs.", "HSE06+SOC single point with band energies (5 atoms, 75 k-points, bands at 3 k-points): 2.1 min on 16 vCPUs (Intel Xeon).", "Together these used 55 vCPU-minutes."]}}